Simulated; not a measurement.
{"formula": "Bi2Si3O9", "space_group": "P6_3/m", "property": "point defect", "of": {"defect": "O vacancy", "site": ["O", "6h", 0.0565, 0.8102, 0.25]}, "method": {"name": "r²SCAN supercell at one k-point, searched from several starting structures in PBEsol, corrected for its size, and set against HSE06's band edges", "program": "VASP 6.6.1, with our DFT code for the band edges and the permittivity, and pydefect 0.10.1 for the correction", "known_error": "Seven anion vacancies' levels were 0.6 eV from measured ones on average; formation energies were 0.5 eV off for Schottky and Frenkel pairs, nearly all in halides, and a like calculation of neutral oxygen vacancies was 0.8 eV off."}, "notes": ["The remaining notes are on the crystal's structure and ground state.", "With spin–orbit coupling a gap in r²SCAN is usually too narrow, so it needn't be nearer the real one than the gap without."], "caution": "Some of these results are doubtful; see the notes after them.", "values": {"host_band_gap_eV": 5.09, "stable_charges": [2, 0, -1], "further_charges_may_be_stable": true, "transition_levels": [{"charges": "+2/0", "above_valence_band_eV": 2.3, "below_conduction_band_eV": 2.78}, {"charges": "0/-1", "above_valence_band_eV": 4.65, "below_conduction_band_eV": 0.44}], "formation_energy_with_fermi_level_at_valence_band_top_eV": {"+2": -1.17, "+1": 1.24, "0": 3.43, "-1": 8.08}, "formation_energy_with_fermi_level_in_mid_gap_eV": 3.43, "growth_for_these_energies": {"favours_the_defect": "most", "chemical_potentials_from_elements_at_0_K_eV": {"O": -2.37}, "in_equilibrium_with": ["elemental Bi", "solid SiO₂ from the Materials Project", "solid Bi₄Si₃O₁₂ from the Materials Project"]}, "opposite_growth": {"chemical_potentials_from_elements_at_0_K_eV": {"O": -1.1}, "in_equilibrium_with": ["O₂ gas at 1000 K and 1 bar"], "adds_to_formation_energy_eV": 1.27}, "unpaired_electrons": {"+2": 0, "0": 0, "-1": 1}, "capture_of_a_carrier": {"charge_before": 2, "captures": "electron", "zero_phonon_line_eV": 2.68, "relaxation_energy_eV": 1.75, "mean_phonon_energy_meV": 31, "huang_rhys_factor": 55.7, "classical_barrier_to_nonradiative_capture_eV": 0.12, "emission_peak_if_radiative_eV": 0.93, "emission_width_at_300_K_eV": 0.75}}, "structure": {"cell": {"a": 6.844, "c": 9.51}, "sites": [["Bi", "4f", "1/3", "2/3", 0.0252], ["Si", "6h", 0.2793, 0.0653, 0.25], ["O", "6h", 0.0565, 0.8102, 0.25], ["O", "12i", 0.0787, 0.6632, 0.6086]], "relaxed_in": "r²SCAN", "starting_structure": "a calculated one from the Materials Project"}, "ground_state": {"method": "r²SCAN", "program": "our DFT code", "energy_above_hull_meV_per_atom": 3, "magnetic_order": "none"}, "notes_on_the_results": {"notes": ["Charges from +2 to −4 were calculated, in a supercell of 84 atoms whose images lie 9.5 Å apart. There, at one mean-value k-point, away from Γ, VASP relaxed 22 defect structures with PBEsol, and then, with r²SCAN, the best at each charge that the defect held. A relaxation stops, often at its first step in the second functional, once it is predicted to gain under 4 meV more in the first or 8 meV in the second, and that gain is counted. One that runs out of steps may have up to 50 meV left. The size correction (after Kumagai and Oba) uses a static permittivity of 7.3 to 11.1 by axis. Of two sites it is on the one that is lowest at a charge of +2, by 0.18 eV in PBEsol. Its other charges were started only there, and on another site its levels may differ.", "Aligned by the mean electrostatic potential, HSE06's valence-band top lies 0.60 eV below r²SCAN's, and its conduction-band bottom 0.23 eV above r²SCAN's, whose gap is 4.26 eV with the supercell's settings. These values leave out spin–orbit coupling, which narrows the ground state's gap by 0.31 eV. Unless it is said below, a deep level stays put while those edges move, so its depth changes by that edge's shift.", "The level (+2/0) takes more than one electron at once (negative U), and there the charge +1 lies 0.11 eV higher.", "At a charge of +2, one Si atom nearby moves 1.1 Å away from the site, and then has 4 O at 1.60 to 1.71 Å. At a charge of 0, its 2 nearest Si (at first 1.64 Å away) move about 0.2 Å inwards. At a charge of −1, with one unpaired electron and 60% of the atoms' spin on two Bi, its 2 nearest Si (at first 1.64 Å away) move by 0.1 to 0.4 Å inwards. At a charge of −3, with one unpaired electron and 56% of the atoms' spin on two Bi, its 2 nearest Si (at first 1.64 Å away) move by 0.1 to 0.5 Å inwards. At a charge of −4, its 2 nearest Si (at first 1.64 Å away) move by 0.1 to 0.5 Å inwards.", "These energies put the crystal 3 meV per atom above its competing phases of other formulas, which is within the functional's error, so it is taken as level with them, which narrows the chemical potentials' range or fixes them.", "At a charge of +2 the defect can capture an electron from the conduction-band bottom, which frees 2.68 eV. The atoms then move, by 4.0 amu^½ Å in mass-weighted distance, and give 1.75 eV to phonons, so the emission peaks at 0.93 eV. Of that relaxation, 0.31 eV is the correction for the cell's size, mostly for the ions' polarisation beyond it. The motion and its forces are only those within the cell. By the forces that set off that motion, the phonons' mean energy is 31 meV, and so the Huang–Rhys factor is 56. That makes the band 0.55 eV wide at half its height in the cold, and 0.75 eV at 300 K. The two states' parabolas cross 0.12 eV up, which is the classical barrier to capture without light. Any error in HSE06's gap passes into these energies. This capture is at the level (+2/+1), 2.41 eV above the valence-band top and 2.68 eV below the conduction-band bottom. That isn't among the levels above, since the state at a charge of +1 misses being stable by 0.11 eV where it comes nearest. In that state, with one unpaired electron and 49% of the atoms' spin on one Si, one Si atom nearby moves 1.1 Å away from the site, and then has 4 O at 1.60 to 1.72 Å. Stiff modes rule the phonons' mean energy, so the Huang–Rhys factor is a lower bound. The electron is taken from its band's edge, though by this method it first traps itself in this crystal, by 0.46 eV, which would lower the zero-phonon line by as much. In our tests in GaN, this method's emission peaks were 0.15 to 0.9 eV too low.", "At a charge of −3 or −4 the defect has more electrons than its kind usually holds. The extra electrons may be trapped on the host's atoms beside it, and no run shows whether they would be lower if trapped far away.", "At a charge of −3, but for the move of the conduction-band bottom to HSE06's, electrons are bound hardly more deeply than in the perfect crystal, if at all, and may lie on the host. So that charge isn't counted. A separate search, for the crystal's neutral vacancies, which our DFT code relaxed from a learned potential's guesses, found this defect lower, with a formation energy at the valence-band top of 2.47 eV at a charge of 0, though perhaps on another site. So a stable charge or a level may be missing or wrong here. Whether a charge more negative than −1 is stable isn't known, since that turns on an energy that this method can't give.", "These numbers aren't settled, and are only for information. With the Fermi level at the valence-band top, the formation energy came out at 13.03 eV at a charge of −2, 17.97 eV at −3 and 23.06 eV at −4. Counted from the valence-band top, the runs put the level (−1/−3) at 4.95 eV and the level (−3/−4) at 5.09 eV.", "O₂ is taken as no richer than at 1000 K and 1 bar, and all else is at 0 K. With the Fermi level less than 0.59 eV above the valence-band top its energy is below zero, so it would form until it had pushed the Fermi level back.", "By this method, the last electron at a charge of −1 is bound hardly more deeply, if at all, than one that traps itself in the perfect crystal, which gains 0.46 eV with its self-interaction avoided. So it may belong or pass to the host, and that charge may not be stable. Only the nearest neighbours are listed, so longer bonds may be left out. In such a compound of Bi, HSE06's gap may be too wide as well as too narrow, and the levels' depths err with it. The edges' error also passes into the formation energies of charged states, and of those with a shallow or localised carrier.", "The remaining notes are on the crystal's structure and ground state.", "Without spin–orbit coupling, a wide gap in r²SCAN of an oxide of Bi is typically within about 10% of the measured edge of absorption."]}, "run_times": {"this_property": ["Our DFT code, r²SCAN single point (28 atoms, 48 k-points): 11 s on 4 vCPUs (AMD EPYC).", "Our DFT code, r²SCAN single point (28 atoms, 144 k-points): 8 s on 16 vCPUs (AMD EPYC).", "Our DFT code, HSE06 single point (28 atoms, 18 k-points): 41 s on 16 vCPUs (AMD EPYC).", "Our DFT code, r²SCAN single point with band energies (28 atoms, 75 k-points, bands at 4 k-points): 20 s on 4 vCPUs (AMD EPYC).", "Our DFT code, r²SCAN DFPT Γ-point phonons, permittivity and Born charges with their ground state (28 atoms, 48 k-points, further k-points of its own for the field's response): 85 s on 16 vCPUs (Intel Xeon).", "pydefect, finite-size charge corrections, 27 runs: 2 to 3 s each on 4 vCPUs, summing to 57 s.", "Its runs, timed or not, include those on the perfect crystal, and any on an element, but not those behind its hull of competing phases."]}}